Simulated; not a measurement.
{"formula": "HfTiSb", "space_group": "P4/nmm", "property": "plasma frequency and Fermi velocity", "method": {"name": "r²SCAN", "program": "The DFT code and BoltzTraP2 26.3.1", "known_error": "In our tests on 28 metals, its plasma frequencies missed the measured ones by 13% in the median and were mostly too high, most of all in the magnets Fe and FeSn, at 1.7 and 2.6 times the measured."}, "notes": ["BoltzTraP2 interpolated the bands from 1085 irreducible k-points. The sums over the Fermi surface are at 300 K, without spin–orbit coupling. The plasma frequency is Drude's, unscreened. All electrons are taken to have one mean free path λ, which isn't calculated. Correlations that make electrons heavier are left out."], "values": {"plasma_frequency_eV": 3.63, "rms_fermi_velocity_1e5_m_per_s": 4.15, "resistivity_times_mean_free_path_1e-16_ohm_m2": 16.5, "lowest_plasma_frequency_eV": 2.45, "highest_plasma_frequency_eV": 4.09, "resistivity_times_mean_free_path_along_best_axis_1e-16_ohm_m2": 13.3, "resistivity_times_mean_free_path_along_worst_axis_1e-16_ohm_m2": 32.1}, "structure": {"origin_choice": 2, "cell": {"a": 3.916, "c": 7.859}, "sites": [["Hf", "2c", 0.25, 0.25, 0.3703], ["Ti", "2a", 0.75, 0.25, 0], ["Sb", "2c", 0.25, 0.25, 0.7439]], "relaxed_in": "r²SCAN", "starting_structure": "a calculated one from the Alexandria database"}, "ground_state": {"method": "r²SCAN", "program": "dft", "energy_above_hull_meV_per_atom": 0, "magnetic_order": "none"}, "notes_on_the_results": {"notes": ["The plasma frequency is 4.09 eV in the ab plane and 2.45 along c, with a root mean square of 3.63. On their own k-mesh, these sums have 0.59 states per eV and atom at the Fermi level.", "The resistivity times λ is 13.3 × 10⁻¹⁶ Ω m² in the ab plane and 32.1 along c, with a harmonic mean of 16.5."]}, "run_times": {"this_property": ["r²SCAN single point with band energies, 2 runs (6 atoms, 384 k-points): 13 s (bands at 72 k-points) and 15 s (bands at 168 k-points) on 4 vCPUs (AMD EPYC).", "r²SCAN single point with band energies, 5 runs (6 atoms, 384 k-points): from 7 s (bands at 320 k-points) to 14 s (bands at 1,085 k-points) on 16 vCPUs (AMD EPYC), summing to 50 s.", "BoltzTraP2, band interpolation and Boltzmann transport, 4 runs (6 atoms): from 4 s (6 bands, 168 irreducible k-points) to 13 s (6 bands, 1,085 irreducible k-points) on 4 vCPUs (AMD EPYC), summing to 28 s.", "Together these used 17 vCPU-minutes."]}}